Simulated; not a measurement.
{"formula": "CaTi2WO8", "space_group": "C2/m", "property": "electric field gradients and quadrupole couplings", "method": {"name": "r²SCAN", "program": "dft", "known_error": "In our tests on 74 crystals, 83 quadrupole couplings of various elements lay typically 10% from the measured ones, and within 25% four times in five, though small ones can be far off."}, "notes": ["The gradients are for atoms at rest. Vzz is the tensor's principal value of largest size. A coupling is the size of eQVzz/h, for the isotope's tabulated quadrupole moment Q (Stone, IAEA, INDC(NDS)-0833, 2021). A site's number counts its element's sites in the structure's order.", "Spin–orbit coupling is left out, which can move the gradients at and beside W. In our tests it moved some heavy elements' by next to nothing, and Bi's in Bi₂Se₃ by over half.", "We haven't compared a gradient at W with measurement, so the known error doesn't cover it.", "The remaining notes are on the crystal's structure and ground state.", "The gap in r²SCAN is typically 20 to 30% too narrow, by our tests."], "caution": "Some of these results are doubtful; see the notes after them.", "structure": {"cell": {"a": 7.043, "b": 6.386, "c": 6.456, "beta": 95.4}, "sites": [["Ca", "2a", 0, 0, 0], ["Ti", "4i", 0.4573, 0, 0.7697], ["W", "2c", 0, 0, 0.5], ["O", "4i", 0.2721, 0, 0.5326], ["O", "4i", 0.3259, 0, 0.9931], ["O", "8j", 0, 0.2099, 0.2873]], "relaxed_in": "r²SCAN", "starting_structure": "a calculated one from the Alexandria database"}, "values": {"sites": {"Ca": {"Vzz_1e21_V_per_m2": -2.92, "asymmetry": 0.78, "isotope": "43Ca", "quadrupole_coupling_size_MHz": 2.88, "highest_NQR_line_MHz": 0.577}, "Ti": {"Vzz_1e21_V_per_m2": 6.52, "asymmetry": 0.24, "Vzz_axis": "at 34° to its shortest bond (to O)", "isotope": "49Ti", "quadrupole_coupling_size_MHz": 38.9, "highest_NQR_line_MHz": 8.29}, "W": {"Vzz_1e21_V_per_m2": -7.56, "asymmetry": 0.89}, "O1": {"Vzz_1e21_V_per_m2": -2.86, "asymmetry": 0.52, "isotope": "17O", "quadrupole_coupling_size_MHz": 1.77, "highest_NQR_line_MHz": 0.506}, "O2": {"Vzz_1e21_V_per_m2": 1.4, "asymmetry": 0.14, "isotope": "17O", "quadrupole_coupling_size_MHz": 0.866, "highest_NQR_line_MHz": 0.259}, "O3": {"Vzz_1e21_V_per_m2": 3.35, "asymmetry": 0.54, "isotope": "17O", "quadrupole_coupling_size_MHz": 2.07, "highest_NQR_line_MHz": 0.592}}}, "ground_state": {"method": "r²SCAN", "program": "dft", "energy_above_hull_meV_per_atom": 121, "magnetic_order": "none"}, "notes_on_the_results": {"notes": ["Where the asymmetry is near 1, Vzz's sign and axis say little."]}, "run_times": {"this_property": ["r²SCAN single point with electric field gradients (12 atoms, 256 k-points): 18 s on 4 vCPUs (AMD EPYC)."]}}